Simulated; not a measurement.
{"formula": "AgMg2AlTe4", "space_group": "I-42m", "property": "infrared spectrum", "method": {"name": "r²SCAN+rVV10, from the harmonic vibrations at Γ and the Born charges, with the response to a field in r²SCAN", "program": "dft", "known_error": "In our tests of r²SCAN on 200 measured infrared and Raman lines of 41 crystals, half of the frequencies were within 1.6% and nine in ten within 7%, soft ones worst, but no intensity was compared with a measurement."}, "notes": ["By symmetry, the optical modes are 2A1 + 2B1, seen in Raman spectra alone; 4B2 + 6E, seen in both Raman and infrared spectra; and A2, seen in neither.", "The lines are at their harmonic, transverse frequencies. Stability away from Γ wasn't calculated. Intensities are areas, averaged over directions and for a mole of the formula as it's written. A relative one has the largest as 100, and is null where symmetry forbids the line. Brackets give the direction of the field that is absorbed. Only the main shares of the kinetic energy are given. A line with no motion named may still stretch bonds.", "The values leave out spin–orbit coupling.", "The remaining notes are on the crystal's structure and ground state.", "r²SCAN+rVV10 puts Cu's and Ag's filled d levels too high, so such a compound's gap is typically 0.6 to 1.1 eV too narrow, and can close.", "With spin–orbit coupling a gap in r²SCAN+rVV10 is usually too narrow, so it needn't be nearer the real one than the gap without."], "caution": "Some of these results are doubtful; see the notes after them.", "structure": {"cell": {"a": 6.401, "c": 12.419}, "sites": [["Ag", "2a", 0, 0, 0], ["Mg", "4d", 0, 0.5, 0.25], ["Al", "2b", 0, 0, 0.5], ["Te", "8i", 0.2379, 0.2379, 0.3795]], "relaxed_in": "r²SCAN+rVV10", "starting_structure": "a calculated one from the Alexandria database"}, "values": {"infrared_active_lines": 10, "strongest_line_cm-1": 257, "its_intensity_km_per_mol": 582, "total_intensity_km_per_mol": 1892, "highest_polar_longitudinal_frequency_cm-1": 326, "lines": [{"frequency_cm-1": 38, "symmetry": "E (⊥ c)", "relative_intensity": 0, "raman_active": true, "kinetic_energy": "Te 58%, Ag 34%"}, {"frequency_cm-1": 53, "symmetry": "B2 (∥ c)", "relative_intensity": 0, "raman_active": true, "kinetic_energy": "Ag 55%, Te 37%"}, {"frequency_cm-1": 72, "symmetry": "B1", "relative_intensity": null, "raman_active": true, "kinetic_energy": "Te 79%, Mg 21%"}, {"frequency_cm-1": 80, "symmetry": "E (⊥ c)", "relative_intensity": 0, "raman_active": true, "kinetic_energy": "Te 83%"}, {"frequency_cm-1": 117, "symmetry": "A2", "relative_intensity": null, "raman_active": false, "kinetic_energy": "Te 100%"}, {"frequency_cm-1": 118, "symmetry": "A1", "relative_intensity": null, "raman_active": true, "kinetic_energy": "Te 100%"}, {"frequency_cm-1": 120, "symmetry": "E (⊥ c)", "relative_intensity": 8, "raman_active": true, "kinetic_energy": "Ag 49%, Te 49%"}, {"frequency_cm-1": 125, "symmetry": "B2 (∥ c)", "relative_intensity": 3, "raman_active": true, "kinetic_energy": "Te 69%, Ag 29%"}, {"frequency_cm-1": 142, "symmetry": "A1", "relative_intensity": null, "raman_active": true, "kinetic_energy": "Te 100%"}, {"frequency_cm-1": 241, "symmetry": "B1", "relative_intensity": null, "raman_active": true, "kinetic_energy": "Mg 79%, Te 21%", "motion": "stretches Mg–Te"}, {"frequency_cm-1": 245, "symmetry": "E (⊥ c)", "relative_intensity": 74, "raman_active": true, "kinetic_energy": "Mg 81%, Te 18%", "motion": "stretches Mg–Te"}, {"frequency_cm-1": 253, "symmetry": "E (⊥ c)", "relative_intensity": 31, "raman_active": true, "kinetic_energy": "Mg 89%", "motion": "stretches Mg–Te"}, {"frequency_cm-1": 257, "symmetry": "B2 (∥ c)", "relative_intensity": 100, "raman_active": true, "kinetic_energy": "Mg 79%", "motion": "stretches Mg–Te"}, {"frequency_cm-1": 307, "symmetry": "E (⊥ c)", "relative_intensity": 99, "raman_active": true, "kinetic_energy": "Al 86%", "motion": "stretches Al–Te"}, {"frequency_cm-1": 311, "symmetry": "B2 (∥ c)", "relative_intensity": 9, "raman_active": true, "kinetic_energy": "Al 81%", "motion": "stretches Al–Te"}]}, "ground_state": {"method": "r²SCAN+rVV10", "program": "dft", "energy_above_hull_meV_per_atom": 6, "magnetic_order": "none"}, "notes_on_the_results": {"notes": ["The second strongest line, at 307 cm⁻¹, is 99% as strong as the strongest, so a small error could make them change places.", "The Born charges, as means over directions and each element's atoms, are 1.05 for Ag, 1.95 for Mg, 2.39 for Al and −1.83 for Te."]}, "run_times": {"this_property": ["r²SCAN+rVV10 finite-difference Γ-point phonons with their ground state (8 atoms, 75 k-points): 2.0 min on 16 vCPUs (AMD EPYC).", "r²SCAN DFPT permittivity and Born charges with their ground state (8 atoms, 75 k-points, 144-point k-mesh for the field's response in a reduced basis): 3.1 min on 16 vCPUs (Intel Xeon).", "Together these used 82 vCPU-minutes."]}}